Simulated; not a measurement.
{"series": "He through sheets with two chalcogen vacancies, one in each face and as close as they can be", "what_changes": "the sheet", "about": "These values are gathered from the members' own records, and the series may have further members that aren't given here. A pair of members is compared in the methods that have both. The methods disagree on it if two put it in opposite orders, each by more than any stated margin, and it's otherwise too close to tell if one is within that margin. Signs are counted likewise. A percentage is null where the mean size is within the margin. Agreement between methods doesn't show that they're right.", "quantities": [{"quantity": "the highest saddle on the lowest way through that was found, over the free gas and the empty sheet (negative where it's no barrier to a molecule that comes from the gas), in eV", "methods_and_checks": ["Plane-wave PAW DFT in VASP 6.6.1, on a neutral, free-standing sheet. r²SCAN+rVV10 (in TaS₂ and NbS₂, rev-vdW-DF2) relaxed the minima and paths, which the learned potential PET-MAD-S 1.6 proposed, and the other functionals are single points at its structures. Energies are static, with no zero-point terms. This kind missed four of its five marks against measurements, in r²SCAN+rVV10, one of them only for want of two rates. The barriers out of bilayer silica's cage for Ar, Kr and Xe are 1% under, 11% over and 22% over those that we infer from release temperatures on Ru (Zhong et al., Adv. Funct. Mater. 29, 1806583), so their rise from Ar to Xe is 57% too steep. Ten wells on graphene are 19% deeper in all than values scaled from graphite's, and neon's twice as deep. Three wells' heights are within 4%. Of twelve measured limits on rates through perfect sheets, ten are met, and for two we have no rate. We found no measured barrier for a known vacancy, boundary or hole, so those are unchecked. The search can miss a lower path or minimum. Eight random cases were searched again, harder and from another seed: seven gave the same within 2 meV, and one a top 16% higher. In cells 1.8 times as large, three cases on graphene and h-BN had tops and wells within 7%. The other functionals are at the main one's lattice constant, so part of their spread is strain. In graphene and h-BN, RPBE gains about 0.8 eV for each Å by which the sheet's bonds lengthen in all, which can be most of a low barrier, and rev-vdW-DF2 a third of that. On the chalcogenides that turns the relaxations' noise into up to 0.01 eV, or all of helium's well. "], "members": [{"member": "monolayer 1H-MoS₂", "r²SCAN+rVV10": 4.02, "HSE06+D3(BJ)": 3.96, "rev-vdW-DF2": 3.98, "RPBE+D3(0)": 4.21}, {"member": "monolayer 1H-WSe₂", "r²SCAN+rVV10": 4.14, "HSE06+D3(BJ)": 4.15, "rev-vdW-DF2": 4.11, "RPBE+D3(0)": 4.36}, {"member": "monolayer 1H-WS₂", "r²SCAN+rVV10": 4.72, "HSE06+D3(BJ)": 4.74, "rev-vdW-DF2": 4.68, "RPBE+D3(0)": 4.93}], "agreement": {"margin": 0.05, "all methods": {"on_each_member's_sign": {"agree": 3, "disagree": 0}, "on_each_pair's_order": {"agree": 3, "disagree": 0}}, "HSE06+D3(BJ) against r²SCAN+rVV10": {"on_each_member's_sign": {"agree": 3, "disagree": 0}, "on_each_pair's_order": {"agree": 3, "disagree": 0}, "mean_difference": -0.01, "mean_absolute_difference_as_percent_of_the_mean_size": 0.7, "mean_absolute_difference_in_changes_between_members_as_percent_of_their_mean_size": 11.4}, "rev-vdW-DF2 against r²SCAN+rVV10": {"on_each_member's_sign": {"agree": 3, "disagree": 0}, "on_each_pair's_order": {"agree": 3, "disagree": 0}, "mean_difference": -0.0367, "mean_absolute_difference_as_percent_of_the_mean_size": 0.9, "mean_absolute_difference_in_changes_between_members_as_percent_of_their_mean_size": 1.4}, "RPBE+D3(0) against r²SCAN+rVV10": {"on_each_member's_sign": {"agree": 3, "disagree": 0}, "on_each_pair's_order": {"agree": 3, "disagree": 0}, "mean_difference": 0.207, "mean_absolute_difference_as_percent_of_the_mean_size": 4.8, "mean_absolute_difference_in_changes_between_members_as_percent_of_their_mean_size": 4.3}}}, {"quantity": "the lowest unbonded minimum that was found at the opening before any hump of the way through, from above, over the free gas and the empty sheet (negative where it binds), in eV", "methods_and_checks": ["Plane-wave PAW DFT in VASP 6.6.1, on a neutral, free-standing sheet. r²SCAN+rVV10 (in TaS₂ and NbS₂, rev-vdW-DF2) relaxed the minima and paths, which the learned potential PET-MAD-S 1.6 proposed, and the other functionals are single points at its structures. Energies are static, with no zero-point terms. This kind missed four of its five marks against measurements, in r²SCAN+rVV10, one of them only for want of two rates. The barriers out of bilayer silica's cage for Ar, Kr and Xe are 1% under, 11% over and 22% over those that we infer from release temperatures on Ru (Zhong et al., Adv. Funct. Mater. 29, 1806583), so their rise from Ar to Xe is 57% too steep. Ten wells on graphene are 19% deeper in all than values scaled from graphite's, and neon's twice as deep. Three wells' heights are within 4%. Of twelve measured limits on rates through perfect sheets, ten are met, and for two we have no rate. We found no measured barrier for a known vacancy, boundary or hole, so those are unchecked. The search can miss a lower path or minimum. Eight random cases were searched again, harder and from another seed: seven gave the same within 2 meV, and one a top 16% higher. In cells 1.8 times as large, three cases on graphene and h-BN had tops and wells within 7%. The other functionals are at the main one's lattice constant, so part of their spread is strain. In graphene and h-BN, RPBE gains about 0.8 eV for each Å by which the sheet's bonds lengthen in all, which can be most of a low barrier, and rev-vdW-DF2 a third of that. On the chalcogenides that turns the relaxations' noise into up to 0.01 eV, or all of helium's well. "], "members": [{"member": "monolayer 1H-MoS₂", "r²SCAN+rVV10": -0.021, "HSE06+D3(BJ)": -0.038, "rev-vdW-DF2": -0.025, "RPBE+D3(0)": -0.03}, {"member": "monolayer 1H-WSe₂", "r²SCAN+rVV10": -0.021, "HSE06+D3(BJ)": -0.028, "rev-vdW-DF2": -0.035, "RPBE+D3(0)": -0.045}, {"member": "monolayer 1H-WS₂", "r²SCAN+rVV10": -0.021, "HSE06+D3(BJ)": -0.029, "rev-vdW-DF2": -0.031, "RPBE+D3(0)": -0.04}], "agreement": {"margin": 0.02, "all methods": {"on_each_member's_sign": {"agree": 3, "disagree": 0}, "on_each_pair's_order": {"agree": 0, "disagree": 0, "too_close_to_tell": 3}}, "HSE06+D3(BJ) against r²SCAN+rVV10": {"on_each_member's_sign": {"agree": 3, "disagree": 0}, "on_each_pair's_order": {"agree": 0, "disagree": 0, "too_close_to_tell": 3}, "mean_difference": -0.0107, "mean_absolute_difference_as_percent_of_the_mean_size": 50.8, "mean_absolute_difference_in_changes_between_members_as_percent_of_their_mean_size": null}, "rev-vdW-DF2 against r²SCAN+rVV10": {"on_each_member's_sign": {"agree": 3, "disagree": 0}, "on_each_pair's_order": {"agree": 0, "disagree": 0, "too_close_to_tell": 3}, "mean_difference": -0.00933, "mean_absolute_difference_as_percent_of_the_mean_size": 44.4, "mean_absolute_difference_in_changes_between_members_as_percent_of_their_mean_size": null}, "RPBE+D3(0) against r²SCAN+rVV10": {"on_each_member's_sign": {"agree": 3, "disagree": 0}, "on_each_pair's_order": {"agree": 0, "disagree": 0, "too_close_to_tell": 3}, "mean_difference": -0.0173, "mean_absolute_difference_as_percent_of_the_mean_size": 82.5, "mean_absolute_difference_in_changes_between_members_as_percent_of_their_mean_size": null}}}]}